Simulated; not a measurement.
{"formula": "C10H9BrO2", "space_group": "P-1", "property": "spin–orbit splittings at the band edges", "method": {"name": "r²SCAN with spin–orbit coupling", "program": "dft", "known_error": "In our tests on 11 semiconductors with no atom heavier than tellurium, r²SCAN's split-off energies were typically 5% under the measured ones (in Carrier and Wei, arXiv:cond-mat/0403409), while its gaps are usually too narrow, and its spin splittings have had only one test against measurement (Sakano et al., arXiv:1205.3005)."}, "notes": ["The bands, and so the gap, were made self-consistent with spin–orbit coupling, with no atom moved.", "The crystal has an inversion, which with time reversal keeps every level twofold, so no band's spins are split.", "Coordinates of k are in the reciprocal axes of the conventional cell.", "The remaining notes are on the crystal's structure and ground state.", "In a crystal of molecules, the gap in r²SCAN+rVV10 was typically 35 to 45% narrower than by G₀W₀ in our tests."], "values": {"r²SCAN_gap_without_the_coupling_eV": 2.14, "r²SCAN_gap_with_the_coupling_eV": 2.14, "valence_top_at": "zone-boundary point k = (0, 0.5, −0.5)", "conduction_bottom_at": "zone-boundary point k = (0.5, 0, −0.5)", "valence_spin_splitting_meV": 0, "valence_spin_splitting_coefficient_α_eV_Å": 0, "conduction_spin_splitting_meV": 0, "conduction_spin_splitting_coefficient_α_eV_Å": 0}, "structure": {"cell": {"a": 5.714, "b": 7.629, "c": 10.878, "alpha": 106.1, "beta": 104.34, "gamma": 93.67}, "sites": [["C", "2i", 0.0038, 0.265, 0.0436], ["C", "2i", 0.1737, 0.9316, 0.1871], ["C", "2i", 0.1872, 0.867, 0.0601], ["C", "2i", 0.2227, 0.3416, 0.0124], ["C", "2i", 0.2682, 0.1131, 0.4188], ["C", "2i", 0.2898, 0.7143, 0.582], ["C", "2i", 0.3401, 0.0659, 0.3005], ["C", "2i", 0.365, 0.6687, 0.4667], ["C", "2i", 0.4121, 0.244, 0.5315], ["C", "2i", 0.4347, 0.8437, 0.699], ["H", "2i", 0.0119, 0.8803, 0.2092], ["H", "2i", 0.0962, 0.0446, 0.419], ["H", "2i", 0.117, 0.648, 0.5831], ["H", "2i", 0.1677, 0.4135, 0.9381], ["H", "2i", 0.2239, 0.7988, 0.8084], ["H", "2i", 0.2527, 0.5663, 0.377], ["H", "2i", 0.3187, 0.2307, 0.9705], ["H", "2i", 0.3408, 0.9144, 0.0308], ["H", "2i", 0.3452, 0.4368, 0.1028], ["O", "2i", 0.012, 0.6831, 0.8399], ["O", "2i", 0.3659, 0.8863, 0.8111], ["Br", "2i", 0.3019, 0.3081, 0.6871]], "relaxed_in": "r²SCAN+rVV10", "starting_structure": "a measured one from the Crystallography Open Database"}, "ground_state": {"method": "r²SCAN+rVV10", "program": "dft", "energy_above_hull_meV_per_atom": 214, "magnetic_order": "none"}, "notes_on_the_results": {"notes": ["Without the coupling, neither edge is a threefold level that lies clear of the other bands, so no split-off energy is given."]}, "run_times": {"this_property": ["r²SCAN single point, 2 runs (44 atoms): 6 s (24 k-points) and 14 s (96 k-points) on 16 vCPUs (AMD EPYC).", "r²SCAN single point with band energies, 3 runs (44 atoms, 24 k-points): from 7 s (bands at 15 k-points) to 19 s (bands at 117 k-points) on 16 vCPUs (AMD EPYC), summing to 39 s.", "r²SCAN+SOC single point with band energies (44 atoms, 24 k-points, with a search for the band edges over many further k-points): 21 s on 16 vCPUs (AMD EPYC).", "Together these used 21 vCPU-minutes."]}}